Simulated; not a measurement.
{"formula": "Ba5P5I3", "space_group": "C2/m", "property": "Bader charges", "method": {"name": "r²SCAN+rVV10, with Bader's analysis of the density", "program": "our DFT code", "known_error": "In our tests on over 100 crystals, our DFT code's and VASP's mean charges of an element differed by 0.01 e in the median, and by about 0.3 e at most, in perchlorates, where our DFT code's match a calculation with all the electrons."}, "notes": ["Sites are numbered by element in the order of the structure's list, and are given only where an element's atoms differ by 0.05 e or more.", "A Bader charge is not an oxidation state: in a salt it's usually smaller, and in an alloy it also counts how the atoms share the space.", "Our own script averages the atoms' charges, and gives any maximum of the density on a bond between two like atoms of a non-metal or metalloid to those atoms.", "Electrons between the atoms, as in an electride, count as an atom's unless the density has a maximum there.", "The values leave out spin–orbit coupling."], "values": {"mean_charges_e": {"Ba": 1.4, "P": -0.93, "I": -0.78}, "charges_of_unlike_sites_e": {"P1": -1.13, "P2": -0.64, "P3": -1.07, "P4": -1.08, "P5": -0.71}, "mean_basin_volumes_Å3": {"Ba": 28.5, "P": 31.2, "I": 52.3}}, "structure": {"cell": {"a": 42.621, "b": 4.548, "c": 9.428, "beta": 92.5}, "sites": [["Ba", "4i", 0.0413, 0, 0.3492], ["Ba", "4i", 0.0594, 0, 0.794], ["Ba", "4i", 0.2604, 0, 0.2243], ["Ba", "4i", 0.3422, 0, 0.9506], ["Ba", "4i", 0.3612, 0, 0.4155], ["P", "4i", 0.1303, 0, 0.8262], ["P", "4i", 0.1797, 0, 0.7835], ["P", "4i", 0.2093, 0, 0.9746], ["P", "4i", 0.436, 0, 0.4415], ["P", "4i", 0.4854, 0, 0.3959], ["I", "4i", 0.1245, 0, 0.2979], ["I", "4i", 0.29, 0, 0.605], ["I", "4i", 0.4494, 0, 0.932]], "relaxed_in": "r²SCAN+rVV10", "starting_structure": "a measured one from the Crystallography Open Database"}, "ground_state": {"method": "r²SCAN+rVV10", "program": "our DFT code", "energy_above_hull_meV_per_atom": 0, "magnetic_order": "none"}, "run_times": {"this_property": ["Our DFT code, r²SCAN+rVV10 single point with Bader charges (26 atoms, 144 k-points): 58 s on 16 vCPUs (AMD EPYC)."]}}